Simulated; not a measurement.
{"material": "amorphous Dy₀.₇Ta₀.₃O₁.₅₄N₀.₁₇ on GaAs", "family": "amorphous insulators on silicon, germanium and other cubic channels", "design": {"channel": "GaAs", "host": "Dy", "guest": "Ta", "share": 0.3, "nitrogen": 0.1}, "what": "one periodic stack of amorphous Dy₀.₇Ta₀.₃O₁.₅₄N₀.₁₇ and GaAs(001), with two interfaces", "formula": "Dy33Ga48Ta14As40N9O83", "method": "A stack is periodic, with two abrupt interfaces on GaAs(001), and has no native oxide, interlayer, hydrogen or fixed charge. Both of the channel's faces end in Ga. The insulator has just enough extra anions to take the electrons of the faces' cut bonds. The insulator was melted and quenched between the faces by the learned potential PET-MAD, with every mass set to 25 u, under restraints that keep the channel whole, its back bonds free of anions, the anions apart and the film unpolarised. Then r²SCAN relaxed it for up to about eight steps at one k-point, with the channel's inner planes held, and lined up the two sides by the potentials at their atoms. The insulator's edges are medians over 6 cells of the glass alone, which PET-MAD quenched and r²SCAN relaxed. They are from PBE0 with 1/ε∞ of exact exchange, in one snapshot of PET-MAD's zero-point and 300 K vibrations. The channel's edges are HSE06's at r²SCAN's lattice, with the valence edge raised as spin–orbit coupling raises r²SCAN's. The code is our DFT code, but for the channel's lattice and spin–orbit shift and the glass's ε∞, which are VASP's.", "check_against_measurements": {"summary": "This method failed its check, against internal photoemission from one group on 12 channels and photoemission from seven groups on silicon. Between channels, a change in the insulator's conduction edge over the channel's valence edge was 0.68 eV off (root mean square), where 0.5 was allowed and predicting no change gives 0.70. A change of insulator was 0.69 eV off for electrons, against 0.64, and 0.87 for holes, against 0.92. Without silica, both were about twice as far off as predicting no change. Against internal photoemission, the conduction edges of insulators other than silica lay 0.5 eV too low on silicon, on average, and 0.5 eV too high on germanium. Barriers for holes were 0.7 eV too high on average, and Al₂O₃'s and HfO₂'s on silicon 0.9 to 2.3 eV too high. Nine of the alloy channels weren't compared, SiGe among them. The channel's gap, which the barrier for electrons subtracts, is unchecked, as are the density, the permittivity and the bonds.", "properties": {}}, "known_limit": "Where our DFT code holds a lanthanide's 4f shell in the core, it uses pslibrary's PAW files with an added f projector. That projector was set by agreement with VASP, so a repeat in VASP isn't wholly independent.", "caveats": ["The potential feels no long-range field, and it sets where the ions near the interface end up, and so the interface's dipole. Melting eight pairs again in r²SCAN moved their mean barriers by up to 0.7 eV, and the standard errors leave that out.", "A stack has a gap if r²SCAN gives it over 0.3 eV at its one k-point. The others are averaged in, and the mean is unsound if they are the majority.", "The learned potential treated Dy as Y. DFT has Dy with its 4f shell in the core, so the edges leave out any 4f levels.", "By our own rule, a cell is partly crystallised if its cations' strongest Bragg peak is over half a perfect crystal's. Glassy ones have 0.15 to 0.4 of it, and some lie between.", "The hybrid's gaps of these glasses can miss those of real films by about 2 eV either way. Silica's is 9.9 eV against a measured 8.9 (Afanas'ev and Stesmans, 2000)."], "this_stack": {"electron_barrier_ev": 1.595, "hole_barrier_ev": 2.468, "r2scan_gap_at_one_k_point_ev": 1.395}, "mean_of_all_stacks": {"electron_barrier_ev": 1.532, "hole_barrier_ev": 2.531, "percent_with_a_gap": 100.0}, "partly_crystallised": false, "strongest_bragg_peak_of_the_cations": 0.294, "mean_atom_of_the_channel_faces": {"bonds_to_insulator_anions": 1.938, "bonds_to_insulator_cations": 0.125, "bonds_along_the_face": 0.0, "share_with_under_four_bonds": 0.125}, "largest_force_left_ev_angstrom": 0.079, "quench_ps": 13.8, "structure_from_learned_potential": {"lattice_angstrom": [[11.336, 0.0, 0.0], [0.0, 11.336, 0.0], [0.0, 0.0, 32.75]], "sites_fractional": [["Ga", 0.0316, 0.0245, 0.4185], ["Ga", 0.2287, 0.2314, 0.4312], ["Ga", 0.9948, 0.4667, 0.4485], ["Ga", 0.2598, 0.7531, 0.4272], ["Ga", 0.4659, 0.9814, 0.4231], ["Ga", 0.7721, 0.2732, 0.4351], ["Ga", 0.4935, 0.4922, 0.4436], ["Ga", 0.695, 0.6931, 0.4269], ["As", 0.1189, 0.3791, 0.3919], ["As", 0.3704, 0.1331, 0.385], ["As", 0.1215, 0.8629, 0.3845], ["As", 0.3749, 0.609, 0.3908], ["As", 0.6246, 0.3785, 0.3932], ["As", 0.8674, 0.1254, 0.3896], ["As", 0.6232, 0.8693, 0.3911], ["As", 0.8765, 0.6115, 0.3979], ["Ga", 0.9984, 0.2524, 0.3469], ["Ga", 0.2478, 0.9986, 0.3442], ["Ga", 0.9883, 0.7403, 0.3466], ["Ga", 0.2457, 0.4958, 0.3467], ["Ga", 0.5052, 0.2553, 0.3464], ["Ga", 0.7491, 0.9967, 0.3462], ["Ga", 0.4943, 0.7428, 0.3467], ["Ga", 0.7499, 0.4976, 0.3481], ["As", 0.125, 0.125, 0.3029], ["As", 0.375, 0.375, 0.3029], ["As", 0.125, 0.625, 0.3029], ["As", 0.375, 0.875, 0.3029], ["As", 0.625, 0.125, 0.3029], ["As", 0.875, 0.375, 0.3029], ["As", 0.625, 0.625, 0.3029], ["As", 0.875, 0.875, 0.3029], ["Ga", 0.0, 0.0, 0.2596], ["Ga", 0.25, 0.25, 0.2596], ["Ga", 0.0, 0.5, 0.2596], ["Ga", 0.25, 0.75, 0.2596], ["Ga", 0.5, 0.0, 0.2596], ["Ga", 0.75, 0.25, 0.2596], ["Ga", 0.5, 0.5, 0.2596], ["Ga", 0.75, 0.75, 0.2596], ["As", 0.125, 0.375, 0.2163], ["As", 0.375, 0.125, 0.2163], ["As", 0.125, 0.875, 0.2163], ["As", 0.375, 0.625, 0.2163], ["As", 0.625, 0.375, 0.2163], ["As", 0.875, 0.125, 0.2163], ["As", 0.625, 0.875, 0.2163], ["As", 0.875, 0.625, 0.2163], ["Ga", 0.0, 0.25, 0.1731], ["Ga", 0.25, 0.0, 0.1731], ["Ga", 0.0, 0.75, 0.1731], ["Ga", 0.25, 0.5, 0.1731], ["Ga", 0.5, 0.25, 0.1731], ["Ga", 0.75, 0.0, 0.1731], ["Ga", 0.5, 0.75, 0.1731], ["Ga", 0.75, 0.5, 0.1731], ["As", 0.125, 0.125, 0.1298], ["As", 0.375, 0.375, 0.1298], ["As", 0.125, 0.625, 0.1298], ["As", 0.375, 0.875, 0.1298], ["As", 0.625, 0.125, 0.1298], ["As", 0.875, 0.375, 0.1298], ["As", 0.625, 0.625, 0.1298], ["As", 0.875, 0.875, 0.1298], ["Ga", 0.9986, 0.006, 0.0836], ["Ga", 0.2484, 0.2498, 0.0849], ["Ga", 0.0019, 0.4989, 0.0868], ["Ga", 0.2502, 0.7458, 0.0863], ["Ga", 0.5102, 0.9939, 0.087], ["Ga", 0.7475, 0.2544, 0.0823], ["Ga", 0.5011, 0.4996, 0.0864], ["Ga", 0.7525, 0.7473, 0.086], ["As", 0.1158, 0.3778, 0.0392], ["As", 0.3894, 0.1253, 0.046], ["As", 0.135, 0.88, 0.0441], ["As", 0.3681, 0.6118, 0.0433], ["As", 0.6266, 0.3938, 0.0378], ["As", 0.8765, 0.1376, 0.0351], ["As", 0.6288, 0.8661, 0.0411], ["As", 0.8855, 0.6267, 0.0435], ["Ga", 0.977, 0.2957, 0.9871], ["Ga", 0.2963, 0.972, 0.0053], ["Ga", 0.0085, 0.7602, 0.0017], ["Ga", 0.253, 0.4825, 0.9938], ["Ga", 0.4813, 0.2703, 0.0005], ["Ga", 0.7752, 0.9746, 0.9995], ["Ga", 0.4801, 0.7502, 0.0017], ["Ga", 0.7714, 0.5196, 0.9928], ["O", 0.7204, 0.1243, 0.7728], ["Ta", 0.212, 0.1628, 0.7748], ["O", 0.7525, 0.3327, 0.6884], ["O", 0.6691, 0.7904, 0.6844], ["O", 0.8605, 0.3998, 0.9651], ["O", 0.1937, 0.0583, 0.5357], ["O", 0.372, 0.7058, 0.7888], ["Dy", 0.8066, 0.1735, 0.5423], ["O", 0.9416, 0.88, 0.8753], ["O", 0.5232, 0.9453, 0.7327], ["Ta", 0.3089, 0.6475, 0.8391], ["Dy", 0.0218, 0.2425, 0.8716], ["Dy", 0.5028, 0.1394, 0.6041], ["O", 0.1803, 0.1107, 0.8861], ["O", 0.4249, 0.8324, 0.5383], ["O", 0.7997, 0.5575, 0.6238], ["Dy", 0.8934, 0.5114, 0.6775], ["O", 0.3746, 0.5276, 0.4878], ["O", 0.7319, 0.9917, 0.9454], ["O", 0.6964, 0.8127, 0.869], ["Ta", 0.3624, 0.6095, 0.7266], ["Dy", 0.2863, 0.9118, 0.504], ["Dy", 0.6733, 0.4564, 0.5835], ["Dy", 0.002, 0.4294, 0.5595], ["O", 0.3387, 0.2796, 0.8935], ["O", 0.5065, 0.5501, 0.7465], ["O", 0.6217, 0.4643, 0.8927], ["Dy", 0.19, 0.6289, 0.532], ["O", 0.9252, 0.1206, 0.8185], ["Dy", 0.1642, 0.983, 0.6903], ["O", 0.9661, 0.9139, 0.6989], ["O", 0.361, 0.268, 0.6239], ["O", 0.8907, 0.3504, 0.4598], ["N", 0.2296, 0.2931, 0.4857], ["O", 0.6634, 0.2658, 0.6142], ["O", 0.3494, 0.0032, 0.5987], ["Ta", 0.5624, 0.9322, 0.8628], ["Dy", 0.856, 0.7956, 0.9258], ["Ta", 0.7787, 0.1869, 0.8232], ["O", 0.8661, 0.8351, 0.6195], ["Dy", 0.329, 0.7359, 0.9301], ["Ta", 0.3495, 0.3753, 0.5169], ["Dy", 0.8896, 0.9878, 0.7582], ["O", 0.5009, 0.0549, 0.8968], ["O", 0.3713, 0.2079, 0.794], ["O", 0.3545, 0.6504, 0.5808], ["O", 0.4654, 0.8072, 0.8836], ["Dy", 0.1961, 0.1398, 0.6005], ["O", 0.5522, 0.2681, 0.9498], ["Dy", 0.0548, 0.7317, 0.7392], ["Dy", 0.3598, 0.12, 0.854], ["O", 0.2484, 0.4405, 0.557], ["Dy", 0.6689, 0.1472, 0.9183], ["N", 0.4162, 0.7543, 0.7057], ["N", 0.4803, 0.9766, 0.8159], ["O", 0.1293, 0.2618, 0.8131], ["O", 0.7286, 0.6092, 0.8051], ["O", 0.9964, 0.4257, 0.8711], ["Dy", 0.6464, 0.709, 0.7513], ["Ta", 0.2282, 0.2112, 0.9358], ["Dy", 0.4474, 0.4204, 0.9195], ["O", 0.3557, 0.4862, 0.6848], ["N", 0.7522, 0.5517, 0.726], ["O", 0.8909, 0.636, 0.8805], ["O", 0.6166, 0.1143, 0.5472], ["N", 0.2091, 0.7511, 0.8684], ["Ta", 0.3419, 0.8284, 0.596], ["O", 0.1634, 0.1803, 0.6657], ["Dy", 0.589, 0.4351, 0.6982], ["O", 0.8354, 0.0993, 0.6074], ["O", 0.7794, 0.3508, 0.8011], ["O", 0.2291, 0.021, 0.8077], ["Ta", 0.539, 0.1815, 0.5009], ["O", 0.0818, 0.2527, 0.5592], ["Dy", 0.1039, 0.9183, 0.8495], ["O", 0.891, 0.8661, 0.9866], ["O", 0.0715, 0.0995, 0.7436], ["Ta", 0.9138, 0.9798, 0.6446], ["Dy", 0.499, 0.651, 0.5288], ["Dy", 0.0796, 0.5877, 0.897], ["O", 0.5941, 0.6187, 0.4622], ["O", 0.1962, 0.8508, 0.7345], ["O", 0.8715, 0.124, 0.6838], ["O", 0.5055, 0.2669, 0.713], ["O", 0.0602, 0.602, 0.5811], ["O", 0.8124, 0.2538, 0.8802], ["Dy", 0.5255, 0.1249, 0.757], ["Dy", 0.3271, 0.2732, 0.6906], ["O", 0.4909, 0.6461, 0.9537], ["Ta", 0.5283, 0.8725, 0.6785], ["O", 0.2028, 0.7476, 0.4794], ["O", 0.2005, 0.5886, 0.7464], ["O", 0.2427, 0.0807, 0.9672], ["O", 0.7728, 0.8394, 0.771], ["Dy", 0.0237, 0.251, 0.7049], ["O", 0.5613, 0.5041, 0.637], ["O", 0.0485, 0.5119, 0.4989], ["O", 0.7486, 0.616, 0.9462], ["O", 0.9622, 0.598, 0.7858], ["O", 0.4173, 0.2252, 0.5407], ["N", 0.1381, 0.0992, 0.4504], ["O", 0.6974, 0.2037, 0.4804], ["O", 0.4729, 0.0538, 0.4752], ["O", 0.0315, 0.7092, 0.9484], ["O", 0.2413, 0.5494, 0.9419], ["Dy", 0.3848, 0.4801, 0.6124], ["O", 0.9572, 0.41, 0.7389], ["O", 0.9431, 0.3346, 0.6417], ["O", 0.3346, 0.3378, 0.9737], ["O", 0.1974, 0.8132, 0.562], ["O", 0.2021, 0.526, 0.835], ["O", 0.2412, 0.8175, 0.6425], ["O", 0.0143, 0.659, 0.6777], ["O", 0.4155, 0.5812, 0.8759], ["Dy", 0.7046, 0.7194, 0.6191], ["O", 0.3621, 0.8738, 0.442], ["Dy", 0.8562, 0.7585, 0.8274], ["O", 0.3115, 0.0872, 0.728], ["Dy", 0.8139, 0.4573, 0.9001], ["Dy", 0.1106, 0.4456, 0.783], ["Ta", 0.1056, 0.1657, 0.5064], ["O", 0.8257, 0.3565, 0.5567], ["N", 0.3709, 0.8535, 0.9785], ["Dy", 0.5995, 0.6561, 0.8991], ["Ta", 0.8233, 0.5, 0.775], ["O", 0.4921, 0.4521, 0.5548], ["O", 0.9488, 0.1135, 0.5056], ["O", 0.5514, 0.0235, 0.6547], ["Ta", 0.8041, 0.2411, 0.6451], ["O", 0.191, 0.3107, 0.7383], ["O", 0.6878, 0.0743, 0.8534], ["O", 0.6582, 0.6451, 0.5612], ["N", 0.0755, 0.2708, 0.9405], ["Dy", 0.3582, 0.8904, 0.7657], ["N", 0.0642, 0.9882, 0.6259], ["Dy", 0.0637, 0.7535, 0.62], ["O", 0.0042, 0.86, 0.7933], ["O", 0.5015, 0.8045, 0.6233], ["O", 0.4889, 0.3326, 0.475]]}, "structure_after_r2scan": {"lattice_angstrom": [[11.336, 0.0, 0.0], [0.0, 11.336, 0.0], [0.0, 0.0, 32.75]], "sites_fractional": [["Ga", 0.0364, 0.0253, 0.4209], ["Ga", 0.2326, 0.2312, 0.4321], ["Ga", 0.9921, 0.4607, 0.4548], ["Ga", 0.2595, 0.7545, 0.4279], ["Ga", 0.4682, 0.9809, 0.4245], ["Ga", 0.7743, 0.2768, 0.4343], ["Ga", 0.4919, 0.4954, 0.4439], ["Ga", 0.6947, 0.6924, 0.4276], ["As", 0.1157, 0.3774, 0.3946], ["As", 0.3738, 0.1333, 0.3859], ["As", 0.1215, 0.8636, 0.385], ["As", 0.3731, 0.6088, 0.3914], ["As", 0.6254, 0.3814, 0.3933], ["As", 0.8717, 0.1267, 0.3908], ["As", 0.6249, 0.8695, 0.3917], ["As", 0.8759, 0.6091, 0.3996], ["Ga", 0.9997, 0.2527, 0.3471], ["Ga", 0.2487, 0.9997, 0.3448], ["Ga", 0.9876, 0.7397, 0.3472], ["Ga", 0.2434, 0.4943, 0.3473], ["Ga", 0.5067, 0.2558, 0.3463], ["Ga", 0.7506, 0.9978, 0.3467], ["Ga", 0.4946, 0.743, 0.3471], ["Ga", 0.7507, 0.4992, 0.348], ["As", 0.125, 0.125, 0.3029], ["As", 0.375, 0.375, 0.3029], ["As", 0.125, 0.625, 0.3029], ["As", 0.375, 0.875, 0.3029], ["As", 0.625, 0.125, 0.3029], ["As", 0.875, 0.375, 0.3029], ["As", 0.625, 0.625, 0.3029], ["As", 0.875, 0.875, 0.3029], ["Ga", 0.0, 0.0, 0.2596], ["Ga", 0.25, 0.25, 0.2596], ["Ga", 0.0, 0.5, 0.2596], ["Ga", 0.25, 0.75, 0.2596], ["Ga", 0.5, 0.0, 0.2596], ["Ga", 0.75, 0.25, 0.2596], ["Ga", 0.5, 0.5, 0.2596], ["Ga", 0.75, 0.75, 0.2596], ["As", 0.125, 0.375, 0.2163], ["As", 0.375, 0.125, 0.2163], ["As", 0.125, 0.875, 0.2163], ["As", 0.375, 0.625, 0.2163], ["As", 0.625, 0.375, 0.2163], ["As", 0.875, 0.125, 0.2163], ["As", 0.625, 0.875, 0.2163], ["As", 0.875, 0.625, 0.2163], ["Ga", 0.0, 0.25, 0.1731], ["Ga", 0.25, 0.0, 0.1731], ["Ga", 0.0, 0.75, 0.1731], ["Ga", 0.25, 0.5, 0.1731], ["Ga", 0.5, 0.25, 0.1731], ["Ga", 0.75, 0.0, 0.1731], ["Ga", 0.5, 0.75, 0.1731], ["Ga", 0.75, 0.5, 0.1731], ["As", 0.125, 0.125, 0.1298], ["As", 0.375, 0.375, 0.1298], ["As", 0.125, 0.625, 0.1298], ["As", 0.375, 0.875, 0.1298], ["As", 0.625, 0.125, 0.1298], ["As", 0.875, 0.375, 0.1298], ["As", 0.625, 0.625, 0.1298], ["As", 0.875, 0.875, 0.1298], ["Ga", 0.9977, 0.0066, 0.0838], ["Ga", 0.2484, 0.2502, 0.0847], ["Ga", 0.0012, 0.4993, 0.0866], ["Ga", 0.2492, 0.7469, 0.0863], ["Ga", 0.5098, 0.9945, 0.0869], ["Ga", 0.7478, 0.2544, 0.0822], ["Ga", 0.5011, 0.4997, 0.0863], ["Ga", 0.7514, 0.7488, 0.0857], ["As", 0.1164, 0.3786, 0.0395], ["As", 0.3897, 0.127, 0.0462], ["As", 0.1335, 0.8813, 0.0444], ["As", 0.3675, 0.6124, 0.0437], ["As", 0.6277, 0.3944, 0.0381], ["As", 0.8781, 0.139, 0.0356], ["As", 0.6281, 0.868, 0.0406], ["As", 0.885, 0.6285, 0.0438], ["Ga", 0.9776, 0.2981, 0.9872], ["Ga", 0.295, 0.9738, 0.0061], ["Ga", 0.0066, 0.7624, 0.0016], ["Ga", 0.2533, 0.4843, 0.9938], ["Ga", 0.4806, 0.273, 0.0008], ["Ga", 0.7757, 0.9782, 0.9993], ["Ga", 0.4785, 0.751, 0.002], ["Ga", 0.7714, 0.5213, 0.9929], ["O", 0.7293, 0.1269, 0.7717], ["Ta", 0.215, 0.1687, 0.7734], ["O", 0.784, 0.3575, 0.6793], ["O", 0.6748, 0.7984, 0.6832], ["O", 0.8607, 0.4021, 0.9655], ["O", 0.202, 0.0625, 0.5367], ["O", 0.3814, 0.7082, 0.7884], ["Dy", 0.814, 0.1872, 0.5343], ["O", 0.9461, 0.879, 0.8751], ["O", 0.5213, 0.9556, 0.7306], ["Ta", 0.3121, 0.651, 0.8381], ["Dy", 0.025, 0.2468, 0.8713], ["Dy", 0.5132, 0.1519, 0.6047], ["O", 0.1823, 0.1113, 0.8869], ["O", 0.4263, 0.8403, 0.5385], ["O", 0.8004, 0.5758, 0.6232], ["Dy", 0.9042, 0.5274, 0.6747], ["O", 0.3693, 0.5327, 0.4898], ["O", 0.7331, 0.0046, 0.9459], ["O", 0.6998, 0.8176, 0.8693], ["Ta", 0.3718, 0.6111, 0.7263], ["Dy", 0.2869, 0.9164, 0.5029], ["Dy", 0.6695, 0.4717, 0.5846], ["Dy", 0.0176, 0.4328, 0.5685], ["O", 0.3394, 0.2827, 0.8944], ["O", 0.5164, 0.5481, 0.7436], ["O", 0.6216, 0.4663, 0.8934], ["Dy", 0.1912, 0.6343, 0.5331], ["O", 0.9303, 0.12, 0.8198], ["Dy", 0.1614, 0.9955, 0.6898], ["O", 0.9604, 0.9421, 0.6954], ["O", 0.3695, 0.2764, 0.6245], ["O", 0.8809, 0.3492, 0.4684], ["N", 0.2299, 0.2968, 0.4868], ["O", 0.6582, 0.2827, 0.6187], ["O", 0.3568, 0.011, 0.5999], ["Ta", 0.5647, 0.9374, 0.8627], ["Dy", 0.8575, 0.7953, 0.925], ["Ta", 0.785, 0.1911, 0.8224], ["O", 0.8722, 0.8502, 0.6166], ["Dy", 0.3315, 0.7382, 0.9294], ["Ta", 0.348, 0.3813, 0.5184], ["Dy", 0.8938, 0.9914, 0.758], ["O", 0.5018, 0.061, 0.8962], ["O", 0.3764, 0.213, 0.7939], ["O", 0.3543, 0.657, 0.5799], ["O", 0.4701, 0.8145, 0.8857], ["Dy", 0.2089, 0.1494, 0.6003], ["O", 0.5517, 0.2744, 0.9503], ["Dy", 0.0657, 0.7321, 0.7406], ["Dy", 0.3596, 0.1253, 0.8533], ["O", 0.2463, 0.4408, 0.5597], ["Dy", 0.6683, 0.1562, 0.9173], ["N", 0.4267, 0.7564, 0.7066], ["N", 0.4815, 0.978, 0.8159], ["O", 0.136, 0.2659, 0.8138], ["O", 0.7337, 0.6127, 0.8038], ["O", 0.9995, 0.4295, 0.8719], ["Dy", 0.6525, 0.7097, 0.7485], ["Ta", 0.229, 0.2123, 0.9361], ["Dy", 0.445, 0.426, 0.9201], ["O", 0.3524, 0.4907, 0.684], ["N", 0.7624, 0.5581, 0.7247], ["O", 0.892, 0.638, 0.8807], ["O", 0.6241, 0.1342, 0.5472], ["N", 0.2126, 0.7563, 0.8668], ["Ta", 0.3444, 0.8378, 0.5956], ["O", 0.1736, 0.1897, 0.6656], ["Dy", 0.6093, 0.4317, 0.6946], ["O", 0.8399, 0.1164, 0.5993], ["O", 0.7895, 0.3552, 0.8006], ["O", 0.2314, 0.0273, 0.8067], ["Ta", 0.5369, 0.1865, 0.5008], ["O", 0.0836, 0.2526, 0.5587], ["Dy", 0.1058, 0.9249, 0.8485], ["O", 0.8883, 0.8668, 0.9865], ["O", 0.0724, 0.1122, 0.7423], ["Ta", 0.9182, 0.001, 0.6394], ["Dy", 0.496, 0.6587, 0.5281], ["Dy", 0.0823, 0.5922, 0.8958], ["O", 0.5922, 0.6207, 0.4632], ["O", 0.1969, 0.861, 0.7339], ["O", 0.8867, 0.154, 0.6721], ["O", 0.5165, 0.2717, 0.7131], ["O", 0.0709, 0.6095, 0.5854], ["O", 0.8175, 0.2581, 0.8797], ["Dy", 0.5298, 0.13, 0.7574], ["Dy", 0.3351, 0.2818, 0.691], ["O", 0.4924, 0.6483, 0.954], ["Ta", 0.5338, 0.8793, 0.6774], ["O", 0.2023, 0.7516, 0.4803], ["O", 0.2095, 0.5937, 0.7488], ["O", 0.2395, 0.0868, 0.9698], ["O", 0.7764, 0.8428, 0.7704], ["Dy", 0.0269, 0.2661, 0.701], ["O", 0.562, 0.5133, 0.6371], ["O", 0.0448, 0.5121, 0.5046], ["O", 0.7493, 0.6178, 0.9464], ["O", 0.9685, 0.6037, 0.7877], ["O", 0.4175, 0.2311, 0.5415], ["N", 0.1509, 0.093, 0.4519], ["O", 0.6932, 0.2031, 0.4774], ["O", 0.4698, 0.0548, 0.4772], ["O", 0.0308, 0.7091, 0.9486], ["O", 0.2449, 0.5513, 0.9417], ["Dy", 0.3837, 0.4895, 0.6133], ["O", 0.9664, 0.4216, 0.7387], ["O", 0.9757, 0.365, 0.6378], ["O", 0.3345, 0.3402, 0.975], ["O", 0.1992, 0.8206, 0.5619], ["O", 0.2062, 0.528, 0.8363], ["O", 0.2446, 0.8283, 0.6424], ["O", 0.0215, 0.68, 0.6786], ["O", 0.417, 0.5896, 0.8766], ["Dy", 0.7112, 0.7383, 0.6165], ["O", 0.3687, 0.8688, 0.4431], ["Dy", 0.8591, 0.7616, 0.8267], ["O", 0.3149, 0.0955, 0.7278], ["Dy", 0.8162, 0.4606, 0.9002], ["Dy", 0.1171, 0.448, 0.7833], ["Ta", 0.1121, 0.1656, 0.5069], ["O", 0.8343, 0.3495, 0.5725], ["N", 0.3679, 0.854, 0.9796], ["Dy", 0.6013, 0.659, 0.8992], ["Ta", 0.8319, 0.5053, 0.7739], ["O", 0.4911, 0.4601, 0.5557], ["O", 0.9561, 0.1086, 0.5034], ["O", 0.5627, 0.0266, 0.6524], ["Ta", 0.8233, 0.2698, 0.6315], ["O", 0.1969, 0.3186, 0.7384], ["O", 0.6861, 0.0852, 0.8523], ["O", 0.6553, 0.6549, 0.5608], ["N", 0.0774, 0.2742, 0.9411], ["Dy", 0.3624, 0.8935, 0.7644], ["N", 0.0713, 0.0031, 0.6237], ["Dy", 0.067, 0.7709, 0.6195], ["O", 0.0076, 0.8647, 0.7929], ["O", 0.5015, 0.8085, 0.6233], ["O", 0.4888, 0.3402, 0.4764]]}, "definitions": "The barrier for holes is the channel's valence edge less the insulator's, and that for electrons is the insulator's conduction edge less the channel's. By our own rule, the glass's valence edge passes over one filled level for every 20 anions, which in oxides usually puts it 0.2 to 0.7 eV under the highest, and with nitrogen can put it further. Its conduction edge passes over up to as many empty levels that are spread over fewer than ten atoms.", "run_times": ["r²SCAN and HSE06 on the channel's crystal in our DFT code (8 atoms): 46 s on 16 vCPUs (Intel Xeon).", "melt, quench and vibrations of the glass with PET-MAD, 6 runs (98 atoms): 802 to 1,254 s each on 4 vCPUs (Intel Xeon).", "r²SCAN relaxation of the glass in our DFT code, 6 runs (98 atoms): 187 to 1,142 s each on 16 vCPUs (AMD EPYC, Intel Xeon).", "levels of the glass in our DFT code, once with HSE06 and twice with dielectric-dependent PBE0, 6 runs (98 atoms): 209 to 432 s each on 16 vCPUs (AMD EPYC, Intel Xeon).", "melt and quench of the insulator on the channel with PET-MAD, 10 runs (227 atoms): 581 to 1,130 s each on 16 vCPUs (AMD EPYC, Intel Xeon).", "r²SCAN relaxation of the stack in our DFT code, 10 runs (227 atoms): 309 to 1,082 s each on 16 vCPUs (AMD EPYC, Intel Xeon)."]}